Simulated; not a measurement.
{"formula": "CaSc4Ni5", "space_group": "P4/mmm", "property": "Bader charges", "method": {"name": "r²SCAN, with Bader's analysis of the density", "program": "our DFT code", "known_error": "In our tests on over 100 crystals, our DFT code's and VASP's mean charges of an element differed by 0.01 e in the median, and by about 0.3 e at most, in perchlorates, where our DFT code's match a calculation with all the electrons."}, "notes": ["Sites are numbered by element in the order of the structure's list, and are given only where an element's atoms differ by 0.05 e or more.", "A Bader charge is not an oxidation state: in a salt it's usually smaller, and in an alloy it also counts how the atoms share the space.", "Our own script averages the atoms' charges, and gives any maximum of the density on a bond between two like atoms of a non-metal or metalloid to those atoms.", "Electrons between the atoms, as in an electride, count as an atom's unless the density has a maximum there."], "values": {"mean_charges_e": {"Ca": 1.24, "Sc": 1.47, "Ni": -1.43}, "charges_of_unlike_sites_e": {"Ni1": -1.47, "Ni2": -1.42, "Ni3": -1.42}, "mean_basin_volumes_Å3": {"Ca": 13.9, "Sc": 10.8, "Ni": 21.2}}, "structure": {"cell": {"a": 3.183, "c": 16.135}, "sites": [["Ca", "1a", 0, 0, 0], ["Sc", "2g", 0, 0, 0.2104], ["Sc", "2g", 0, 0, 0.404], ["Ni", "1d", 0.5, 0.5, 0.5], ["Ni", "2h", 0.5, 0.5, 0.1274], ["Ni", "2h", 0.5, 0.5, 0.3103]], "relaxed_in": "r²SCAN", "starting_structure": "a calculated one from the Alexandria database"}, "ground_state": {"method": "r²SCAN", "program": "our DFT code", "energy_above_hull_meV_per_atom": 58, "magnetic_order": "none"}, "run_times": {"this_property": ["Our DFT code, r²SCAN single point with Bader charges (10 atoms, 512 k-points): 29 s on 4 vCPUs (AMD EPYC)."]}}